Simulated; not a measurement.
{"formula": "ZnVCl4", "space_group": "P2/m", "property": "effective masses", "method": {"name": "r²SCAN+U+rVV10 without spin–orbit coupling or phonons, as the bare bands' conductivity masses, averaged over each edge's carriers at 300 K", "program": "The DFT code and BoltzTraP2 26.3.1"}, "notes": ["The layers lie in the ab plane.", "A carrier's mass is the harmonic mean over directions.", "The distance to the next band is the least at one k-point, among the states within 0.1 eV of the edge.", "The moments are held in their order, which a real crystal may have lost at 300 K. Another order, even of nearly the same energy, can halve or double a heavy mass.", "These masses can depend strongly on the U, and with the same U two codes differed by a quarter in one of our tests. Real carriers in such a crystal may hop as small polarons, which are left out.", "The remaining notes are on the crystal's structure and ground state.", "In our tests on five chlorides and bromides, the gap in r²SCAN with a U was up to 1.5 eV too narrow.", "r²SCAN+U+rVV10 can choose the wrong magnetic order, or give one to a crystal that really has none."], "caution": "Some of these results are doubtful; see the notes after them.", "structure": {"cell": {"a": 6.224, "b": 3.547, "c": 5.78, "beta": 90.48}, "sites": [["Zn", "1a", 0, 0, 0], ["V", "1e", 0.5, 0.5, 0], ["Cl", "2m", 0.3297, 0, 0.2382], ["Cl", "2n", 0.1638, 0.5, 0.7651]], "relaxed_in": "r²SCAN+U+rVV10 (U = 1 eV on V)", "starting_structure": "a calculated one from the Alexandria database"}, "values": {"electron_mass_mₑ": 0.59, "electron_masses_by_direction_mₑ": {"at 5° from c": 1.0, "across that direction": 0.49}, "electron_mass_within_layers_mₑ": 0.49, "electron_density_of_states_mass_mₑ": 0.6, "effective_density_of_conduction_states_at_300_K_per_cm3": 1.2e+19, "distance_to_the_next_conduction_band_of_its_spin_eV": 0.43, "hole_mass_mₑ": 9.7, "hole_masses_by_direction_mₑ": {"at 3° from a": 5.6, "along b": 9.2, "at 3° from the normal to the ab plane": 40}, "hole_mass_within_layers_mₑ": 7.0, "hole_density_of_states_mass_mₑ": 17, "effective_density_of_valence_states_at_300_K_per_cm3": 1.8e+21, "distance_to_the_next_valence_band_of_its_spin_eV": 0.01}, "ground_state": {"method": "r²SCAN+U+rVV10", "program": "dft", "energy_above_hull_meV_per_atom": 6, "magnetic_order": "antiferromagnetic"}, "notes_on_the_results": {"notes": ["The magnetic cell is twice as large as the crystal's primitive cell. That folds the bands, so the next band can be the same one, brought from another wavevector."], "on_the_method": {"known_error": "We have no test on magnets or on bands as narrow as its holes', whose masses depend strongly on the functional and the U, and whose real carriers often hop as small polarons."}}, "run_times": {"this_property": ["r²SCAN+U+rVV10 single point with band energies, 5 runs (12 atoms, 144 k-points, spin-polarised): from 16 s (bands at 67 k-points) to 41 s (bands at 320 k-points) on 16 vCPUs (Intel Xeon), summing to 2.4 min.", "BoltzTraP2, band interpolation and Boltzmann transport (12 atoms, 10 bands, 591 irreducible k-points): 8 s on 4 vCPUs (AMD EPYC).", "Together these used 38 vCPU-minutes."]}}